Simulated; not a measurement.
{"formula": "Fe9O10", "space_group": "P-1", "property": "orbital make-up of the electronic states", "method": {"name": "r²SCAN+U (U = 2.5 eV on Fe), with Löwdin's projections of the states", "program": "our DFT code", "known_error": "In our tests on eleven compounds of Cr to Ni, VASP's U, which acts on other orbitals than our DFT code's, gave the d states 1 to 9 points more of the valence edge, in one made the lowest empty state another band's, and moved the d states' centre up by up to 0.4 eV and the anion's p down by up to 0.6 in the five where those were compared, while another choice of orbitals often changes a share by 10 to 60% of itself."}, "notes": ["Our DFT code projects the states on free atoms' orbitals, made orthogonal by Löwdin's method, and our own script averages over energy, so counts and shares are approximate.", "A shell's centre is the mean energy of the middle 80% of its filled states, over all its element's atoms, and its marks are the means around their 10% and 90% points. Its count includes its share of the bonds, so a formally empty shell has one too.", "What a shell has below the lowest energy that is counted, as in the 2s bands of N, O and F, is left out, so its count can be short.", "Energies are from the valence-band top, and states are counted down to −12 eV. A shell may have gaps between its marks, so its centre is a mean and needn't be a level. Weight in a distant band can pull a mark far out, and the centre too.", "The U lowers the filled states of the shell that it acts on and raises the empty ones, so these figures depend on its size.", "The shares of the highest filled and the lowest empty state are means over any states that are degenerate with them. Those within 0.3 eV can differ, since a flatter band nearby can outweigh that state.", "The rest of the states lies in shells that aren't named, such as most elements' outer s, or in no orbital, as between the atoms. Most metals' empty p shells aren't projected on, so their neighbours' counts and shares take in part of that weight.", "The remaining notes are on the crystal's structure and ground state.", "In our tests on oxides, the gap in r²SCAN with a U missed measured ones by 0.5 eV on average, and was about as often too wide as too narrow.", "r²SCAN+U can choose the wrong magnetic order, or give one to a crystal that really has none."], "caution": "The crystal's structure or ground state is in some doubt; see the notes after the results.", "structure": {"cell": {"a": 5.263, "b": 6.1, "c": 6.821, "alpha": 103.55, "beta": 97.33, "gamma": 107.57}, "sites": [["Fe", "1a", 0, 0, 0], ["Fe", "2i", 0.1928, 0.8909, 0.3869], ["Fe", "2i", 0.2004, 0.4022, 0.3845], ["Fe", "2i", 0.3705, 0.7906, 0.8011], ["Fe", "2i", 0.4134, 0.3057, 0.8039], ["O", "2i", 0.1101, 0.9481, 0.7036], ["O", "2i", 0.1197, 0.4406, 0.6797], ["O", "2i", 0.3197, 0.329, 0.1122], ["O", "2i", 0.3304, 0.8656, 0.0975], ["O", "2i", 0.4992, 0.2341, 0.4827]], "relaxed_in": "r²SCAN+U (U = 2.5 eV on Fe)", "starting_structure": "a calculated one from the Materials Project"}, "values": {"filled_shells": {"Fe 3d": {"electrons_per_atom": 6.1, "centre_eV": -4.32, "lower_mark_eV": -7.6, "upper_mark_eV": -0.9}, "O 2p": {"electrons_per_atom": 5.2, "centre_eV": -4.38, "lower_mark_eV": -6.9, "upper_mark_eV": -1.7}}, "shares_within_0.3_eV_of_the_valence_band_top_percent": {"Fe 3d": 89, "O 2p": 10, "the rest": 1}, "shares_within_0.3_eV_of_the_conduction_band_bottom_percent": {"Fe 3d": 91, "O 2p": 7, "the rest": 2}, "shares_of_the_highest_filled_state_percent": {"Fe 3d": 88, "O 2p": 11, "the rest": 1}, "shares_of_the_lowest_empty_state_percent": {"Fe 3d": 90, "O 2p": 6, "the rest": 4}, "other_spins_edge_below_the_valence_band_top_eV": 0.1, "other_spins_edge_above_the_conduction_band_bottom_eV": 0.99, "top_and_bottom_have_opposite_spins": true}, "ground_state": {"method": "r²SCAN+U", "program": "our DFT code", "energy_above_hull_meV_per_atom": 42, "magnetic_order": "ferrimagnetic"}, "notes_on_the_results": {"notes": ["The remaining notes are on the crystal's structure and ground state.", "The lowest calculated mixture of competing phases rests on the fitted energy of Fe, with which that metal's compounds are usually off by 0.1 eV for each of its atoms, and seldom by over 0.3. Alloys and other metal-rich compounds of Fe are left out in r²SCAN+U, and one of them might lower the mixture.", "The electrons with a U may settle in several states, and this is the lowest that a search found in this cell."]}, "run_times": {"this_property": ["Our DFT code, r²SCAN+U single point with density of states (19 atoms, 100 k-points, 1,080-point k-mesh for the density of states, spin-polarised): 4.2 min on 16 vCPUs (AMD EPYC)."]}}